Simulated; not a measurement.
{"formula": "PbFePuO6", "space_group": "P-31c", "property": "relaxed structure and formation energy", "method": {"name": "r²SCAN+U (U = 2.5 eV on Fe and 1 eV on Pu)", "program": "dft", "known_error": "On 18 oxides and halides of Np and Pu in our tests, each left out of the fit of its elements' energies, it missed measured formation enthalpies by 0.04 eV per atom on average, but, partly against estimated enthalpies, it put some halides 0.05 to 0.27 too low."}, "notes": ["A learned potential took the relaxation's first steps, and DFT finished it. No distortion of lower symmetry was looked for, except any that an order of spins or orbitals brings, so the crystal may be unstable against one.", "The values with spin–orbit coupling rest on a further run, with no atom moved and the spins started along c. All the others leave it out. Without spin–orbit coupling, the formation energy of a compound of Pb or Bi is probably too low.", "The hull is built from a list of measured and predicted phases of these elements, in the same method. Most of those were relaxed by a learned potential and then loosely by DFT, which in a few left the potential's cell as it was.", "The energies of the metals with a U, and of O₂, F₂ and Cl₂, each have a shift that is fitted to measured formation enthalpies.", "The density takes Pu's mass number as 244.", "The formation energy is relative to fcc Pb, Fe's fitted energy, Pu's fitted energy and O₂'s fitted energy.", "Our list of phases has no other structure of this formula, so none was compared.", "The moments on plutonium are the spins alone, without the orbital moment, which opposes the spin and is usually as large or larger. The real moments on plutonium, and their order, may be quite different, or they may vanish.", "Plutonium has no stable isotope, so this crystal is radioactive.", "Its gap is called direct or indirect in the zone of the magnetic cell, which is twice as large as the crystal's primitive cell and folds its bands.", "The formation energy isn't corrected for spin–orbit coupling.", "In our tests on oxides, the gap in r²SCAN with a U missed measured ones by 0.5 eV on average, and was about as often too wide as too narrow.", "With spin–orbit coupling a gap in r²SCAN+U is usually too narrow, so it needn't be nearer the real one than the gap without.", "r²SCAN+U can choose the wrong magnetic order, or give one to a crystal that really has none."], "caution": "Some of these results are doubtful; see the notes after them.", "values": {"formation_energy_eV_per_atom": -1.854, "energy_above_hull_meV_per_atom": 177, "band_gap_eV": 1.24, "gap_is_direct": false, "least_direct_gap_eV": 1.31, "density_g_per_cm3": 7.57, "volume_Å3_per_atom": 14.71, "magnetic_order": "antiferromagnetic", "kind_of_order_is_decided_in_this_method": true, "net_moment_μB_per_formula_unit": 0.0, "band_gap_with_spin_orbit_eV": 1.05, "dimensions_of_bonding": 3, "is_polar": false, "nearest_neighbours_Å": {"Pu–O": 2.01, "Fe–O": 2.03, "Pb–O": 2.53}, "neighbours": {"Pb": "6 O at 2.53 Å [PbO₆ octahedron, angles 85 to 95°]", "Fe": "6 O at 2.03 Å [FeO₆ octahedron, angles 80 to 94°]", "Pu": "6 O at 2.01 Å [PuO₆ octahedron, angles 81 to 94°]", "O": "1 Pu at 2.01 Å, 1 Fe at 2.03 Å and 1 Pb at 2.53 Å"}, "shortest_distances_of_other_pairs_Å": {"Fe–Pu": 3.09}, "lowest_mixture_of_other_formulas": [{"formula": "PbO2", "space_group": "P4_2/mnm", "share_of_atoms": 0.333, "formation_energy_eV_per_atom": -1.063, "structure_is_from": "the Materials Project"}, {"formula": "PuO2", "space_group": "Fm-3m", "share_of_atoms": 0.333, "formation_energy_eV_per_atom": -3.613, "structure_is_from": "the Materials Project"}, {"formula": "Fe2O3", "space_group": "R-3c", "share_of_atoms": 0.278, "formation_energy_eV_per_atom": -1.703, "structure_is_from": "the Materials Project"}, {"formula": "O2", "share_of_atoms": 0.056}], "energy_above_that_mixture_meV_per_atom": 177}, "structure": {"cell": {"a": 5.35, "c": 10.678}, "sites": [["Pb", "2b", 0, 0, 0], ["Fe", "2c", "1/3", "2/3", 0.25], ["Pu", "2d", "2/3", "1/3", 0.25], ["O", "12i", 0.0038, 0.3706, 0.6476]], "relaxed_in": "r²SCAN+U (U = 2.5 eV on Fe and 1 eV on Pu)", "before_relaxation": {"source": "a calculated one from the Alexandria database", "space_group": "P-31c", "cell": {"a": 5.398, "c": 10.776}, "sites": [["Pb", "2b", 0, 0, 0], ["Fe", "2c", "1/3", "2/3", 0.25], ["Pu", "2d", "2/3", "1/3", 0.25], ["O", "12i", 0.0037, 0.3704, 0.6478]]}}, "notes_on_the_results": {"notes": ["Through its 6 O, Pb shares corners with 6 Fe and 6 Pu. Through its 6 O, Fe shares edges with 3 Pu, and corners with 6 Pb. Through its 6 O, Pu shares edges with 3 Fe, and corners with 6 Pb.", "Occupations of the d and f shells' natural orbitals, out of 1 for each spin, with U = 2.5 eV on Fe and 1 eV on Pu: Fe, majority 1.00 × 2, 0.99 × 3 and minority 0.27 × 2, 0.10 × 2, 0.08; Pu, majority 0.99, 0.53, 0.52, 0.51, 0.24, 0.22, 0.21 and minority 0.37, 0.35, 0.33, 0.20, 0.19, 0.18, 0.02. These 5f orbitals are found without spin–orbit coupling, which would mix them, so the real states are combinations of them.", "The electrons with a U may settle in several states, and this is the lowest that a search found in this cell.", "Its band edges weren't searched for again with spin–orbit coupling, so its gap with that may be too wide."]}, "run_times": {"relaxation_and_ground_state": ["The learned potential PET-OMat, first guess at the structure, which DFT may not use (18 atoms): 9 s on 4 vCPUs (AMD EPYC).", "r²SCAN+U single point, 12 runs: from 12 s (18 atoms, 75 k-points, light settings) to 73 s (18 atoms, 48 k-points, spin-polarised) on 4 vCPUs, summing to 6.6 min.", "r²SCAN+U single point, 12 runs (spin-polarised): from 19 s (18 atoms, 192 k-points) to 2.7 min (36 atoms, 96 k-points) on 16 vCPUs, summing to 12 min.", "r²SCAN+U search for the lowest filling of the orbitals, 2 runs (spin-polarised, light settings): 32 s (36 atoms, 4 k-points) and 2.3 min (18 atoms, 12 k-points) on 4 vCPUs.", "r²SCAN+U relaxation, 3 runs (spin-polarised): from 65 s (18 atoms, 48 k-points, 4 steps) to 81 s (36 atoms, 20 k-points, 9 steps) on 16 vCPUs, summing to 3.7 min.", "r²SCAN+U single point with band energies, 3 runs (36 atoms, spin-polarised): from 39 s (12 k-points, bands at 13 k-points) to 1.9 min (96 k-points, bands at 17 k-points) on 16 vCPUs, summing to 3.9 min.", "r²SCAN+U+SOC single point with band energies (36 atoms, 12 k-points, bands at 13 k-points): 11 min on 16 vCPUs (Intel Xeon).", "Together these used 8.6 vCPU-hours."]}}